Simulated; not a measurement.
{"subject": "Si₃Ge with Be on 2.08% of the Si sites (7.5×10²⁰ cm⁻³)", "series": ["Dopants on 2.08% of the Si sites of Si₃Ge (7.5×10²⁰ cm⁻³)", "Be on Si in Si₃Ge"], "host": {"name": "Si₃Ge", "space_group": "P-4m2", "conventional_vectors_ang": {"a": [0.0, -3.886, 0.0], "b": [3.886, 0.0, 0.0], "c": [0.0, 0.0, 5.493]}, "about": "Its lattice was relaxed beforehand in our DFT code, with r²SCAN. It's an ordered model of an alloy whose real crystals are usually disordered.", "conduction_edge_at": "M", "valence_edge_at": "Γ"}, "cell": {"about": "One neutral dopant in a periodic cell with the undoped lattice, so the dopants form an ordered array, all of them substitutional, with no pairs, clusters or compensating defects. It doesn't show whether so much can be dissolved, or how much of it would be active in a real sample. In particular, one neutral dopant can't form a negative DX centre by taking another's electron.", "formula": "Ge16Si47Be", "nearest_dopants_apart_ang": 11.0, "vectors_ang": [[0.0, 0.0, -10.985], [7.771, 7.771, 5.493], [7.771, -7.771, -5.493]]}, "structure": {"method": "r²SCAN in VASP 6.6.1 (our patched build), on a k-mesh of 3×3×3, through Γ, with our own optimiser. PBEsol first relaxed 12 starts with no symmetry in a cell of 64 atoms: the dopant on each of the 2 distinct sites, and on the best one or two, with its neighbours moved out or in, with a bond broken in either of two ways, and shaken. r²SCAN then relaxed the lowest few there, each with the symmetry that it nearly had, and the best once more with no symmetry and a bond stretched. A form with less symmetry is taken only if it's lower by about 0.03 eV. In r²SCAN, a dopant whose valence differs from the replaced atom's began with a moment, and unless one is given lost it, or was lower without it. A hybrid's own relaxation, which wasn't run, might trap a carrier that this leaves free.", "site": "Si 2g, beside 2 Si and 2 Ge", "point_group": "mm2", "keeps_the_site's_symmetry": true, "dopant's_move_ang": 0.02, "bonds_ang": ["Si 2.238", "Si 2.238", "Ge 2.264", "Ge 2.264"], "the_replaced_atom's_bonds_ang": ["Si 2.362", "Si 2.362", "Ge 2.396", "Ge 2.396"], "atoms_near_the_dopant_ang": ["Be 0.000 0.000 0.000", "Si 1.860 0.000 1.245", "Si -1.860 0.000 1.245", "Ge 0.000 -1.820 -1.346", "Ge 0.000 1.820 -1.346", "Si 1.945 -1.910 2.638", "Si -1.945 -1.910 2.638", "Si -1.945 1.910 2.638", "Si 1.945 1.910 2.638", "Si 0.000 3.848 -0.047", "Si 0.000 -3.848 -0.047", "Si 3.863 0.000 -0.001", "Si -3.863 0.000 -0.001", "Si 1.908 -1.942 -2.806", "Si -1.908 -1.942 -2.806", "Si -1.908 1.942 -2.806", "Si 1.908 1.942 -2.806"], "other_forms": [{"energy_over_it_eV": 0.19, "site": "Si 1c, beside 4 Si", "point_group": "-42m", "keeps_the_site's_symmetry": true, "dopant's_move_ang": 0.0, "bonds_ang": ["Si 2.231", "Si 2.231", "Si 2.231", "Si 2.231"]}], "notes": ["Another site or form lies close, and the other methods might prefer it."]}, "lattice_strain": {"method": "r²SCAN in VASP 6.6.1 (our patched build): the doped cell's stress, less the undoped cell's and corrected for the plane waves' cutoff and the forces left on its atoms, over the host's stiffness. This is the strain that would free the cell, to first order, averaged over the dopant's orientations. It includes the free carriers' own effect. The bands below are at the undoped lattice, and the gap's further change is the undoped host's under this strain, in r²SCAN.", "known_error": "Against measured lattices, for 17 dopants in Si, Ge, diamond, GaAs, GaSb and two oxides, the median error in the strain over the dopants' density was 0.25 Å³, or 9%, with every sign right, which passed our check. In those oxides, Nb's in SrTiO₃ was 1% too large, and Sn's in In₂O₃ 37% too small. It has no layered host.", "mean_linear_strain_percent": -0.179, "by_axis_percent": {"across c": -0.198, "along c": -0.139}, "linear_strain_over_the_dopants'_density_ang3": -2.37, "gap's_further_change_eV": -0.014}, "bands": {"method": "Each method is a self-consistent run in VASP 6.6.1 (our patched build) on the structure above, with a Gaussian smearing of 0.08 eV and no spin–orbit coupling. Our own script unfolds its orbitals by projecting them on the host's Bloch states. A doped cell's band edge is where most of the weight of the host's edge state has gone, so the dopant's own states may lie in the gap beyond it. Where the dopant splits degenerate states, an edge or valley is the mean of those that fold onto one k-point of the cell. Changes are from the same cell with no dopant, and an edge's own shift is against the mean potential at the cores of the host's atoms beyond the dopant's neighbours. A share on an atom is that of the weight within all the atoms' spheres. Carriers count as free where over half of their orbital (or 35%, if that gives a whole number of them) lies on the host's few states nearest the edge, or nearly all on its nearest dozen, and the edge itself holds some. Two filled orbitals that share one such state evenly count as one. The plane waves reach 330 eV, with the PAW files Be_GW, Ge_GW and Si_GW. The undoped host's Fermi surface for that many carriers comes from fine k-meshes of its primitive cell, in the same method, at 0 K, and gives the rigid bands' values. The unfolded band's shift and slope at 4 pairs of k-points then give the values with the dopant, and those with the same carriers in a uniform background in its place. Those points lie away from the array's Bragg planes, on HSE06's surface for the nearest of 0.5, 1, 2 or 3 carriers in the cell. An ordered array also slows an orbital just by mixing in the host's states that it folds nearby, as a random alloy wouldn't. So the slope is divided by that which the same mixture of up to 14 of the nearest would have in the rigid bands. The Fermi level and the edges keep the array's repulsion between those states, except among nearly level ones, whose mean is taken. The optical mass is ne²/ε₀ωp², with ωp unscreened, so a measured plasma edge lies lower by about √ε∞. It has no enhancement by phonons. None of these functionals has the carriers' dynamical screening, which narrows a real doped crystal's gap, and only the hybrid has part of their exchange. The array folds host states near the valence edge onto each other, and the dopant's self-consistent potential mixes them. The scattering potential is the root-mean-square matrix element between those that first become nearly level, about 0.32 eV from the edge and 0.57 Å⁻¹ apart, times the cell's volume. Where a second band is nearly level at the same wavevector, the mean includes the element with it too, which may be zero by symmetry. In the Born approximation the rate of scattering between them goes as its square. It isn't a mobility, and says nothing of scattering between other states. It's left out where the dopant mixes them strongly with further levels.", "known_error": "The masses missed our check against measured plasma energies: for 10 pairs of host and dopant, HSE06's median error was 32%, and the meta-GGAs' 19 to 34%. In HSE06, Mo in In₂O₃ got no mass, and counts as a miss. P in Ge was within 1%, Sn in In₂O₃ about 10% too light, C in GaAs 45% too heavy, and Nb in SrTiO₃ 65% too light. Two labs' masses for Al in ZnO themselves differ by a factor of 1.8. The rise of the absorption edge, or of the Fermi level over the valence edge, missed our check: for 10 donors in oxides and GaN, HSE06's was always above the measured one, by a median of 0.24 eV, or 82%, and the meta-GGAs' by 0.23 to 0.29 eV. It had the right order in 39 of the 41 pairs of one lab's samples that differ by over 0.05 eV. The gap's narrowing by carriers missed our check: for Si in β-Ga₂O₃ and Zn in GaAs, HSE06 gave only about 12% of that inferred from measurements, and the meta-GGAs about 5%. In our tests on F in ZnO and Al in Si, a cutoff of 620 eV with finer grids moved the meta-GGAs' change of gap, Fermi level and mass by at most 1%. For Al in 54 atoms of Si, a finer k-mesh moved HSE06's by 3%, 1% and under 1%. The array's shape matters. For 147 dopants in two shapes of cell, scaled to one concentration, r²SCAN's change of gap differed by a median of 0.012 eV (28% of it), and for one in ten by over 0.04 eV, or more than its own size. Between two shapes of cell, for 120 donors and acceptors in r²SCAN, the dopant's effect on the Fermi level differed by a median of 0.006 eV (2% of its depth), and for one in ten by over 0.04 eV (9%). Its effect on the mass differed by under 4% of the mass for nine in ten.", "HSE06, a screened hybrid": {"k_mesh": "2×2×2, shifted off Γ", "spin": "It was run without spin.", "outcome": "Each dopant gives 2 free holes to the host's valence band, or 1.5×10²¹ cm⁻³.", "undoped_gap_eV": 0.908, "gap_change_eV": -0.147, "conduction_edge": {"shift_eV": 0.099, "weight_kept_percent": 99, "on_the_dopant_percent": 0.8}, "valence_edge": {"shift_eV": 0.245, "weight_kept_percent": 95, "on_the_dopant_percent": 3.3}, "next_valleys": [{"band": "conduction", "at": "0.33 of the way from Γ to Z", "from_the_edge_when_undoped_eV": 0.179, "change_eV": 0.002}], "free_holes": {"with_the_dopant": {"fermi_level_below_the_valence_edge_eV": 0.406, "fermi_level_below_the_conduction_edge_eV": 1.167, "optical_mass_in_electron_masses": 0.384, "unscreened_plasma_energy_eV": 2.33}, "undoped_in_a_uniform_background": {"gap_change_eV": -0.019, "fermi_level_below_the_valence_edge_eV": 0.446, "optical_mass_in_electron_masses": 0.368, "unscreened_plasma_energy_eV": 2.38}, "undoped_with_rigid_bands": {"fermi_level_below_the_valence_edge_eV": 0.423, "optical_mass_in_electron_masses": 0.372, "optical_mass_by_axis": {"across c": 0.372, "along c": 0.372}, "unscreened_plasma_energy_eV": 2.37, "states_at_the_fermi_level_per_eV_cm3": 5.9e+21}}, "band_at_the_fermi_surface": {"slope_over_the_undoped_band's": 0.97, "at_each_pair_of_k_points": [0.97, 0.94, 0.95, 1.0], "with_only_the_seven_nearest_put_down_to_the_array": 0.92, "with_the_array's_own_slowing": 0.88, "weight_kept_percent": 82, "on_the_dopant_percent": 5.4, "mostly_in_its_shell": "p", "on_the_replaced_atom_when_undoped_percent": 1.4}, "scattering_potential_for_holes_eV_ang3": 120.0}, "r²SCAN, a meta-GGA": {"k_mesh": "6×6×6, shifted off Γ", "spin": "It was run without spin.", "outcome": "Each dopant gives 2 free holes to the host's valence band, or 1.5×10²¹ cm⁻³.", "undoped_gap_eV": 0.553, "gap_change_eV": -0.083, "conduction_edge": {"shift_eV": 0.098, "weight_kept_percent": 98, "on_the_dopant_percent": 0.8}, "valence_edge": {"shift_eV": 0.181, "weight_kept_percent": 95, "on_the_dopant_percent": 3.1}, "next_valleys": [{"band": "conduction", "at": "0.33 of the way from Γ to Z", "from_the_edge_when_undoped_eV": 0.189, "change_eV": 0.002}], "free_holes": {"with_the_dopant": {"fermi_level_below_the_valence_edge_eV": 0.395, "fermi_level_below_the_conduction_edge_eV": 0.865, "optical_mass_in_electron_masses": 0.387, "unscreened_plasma_energy_eV": 2.32}, "undoped_in_a_uniform_background": {"gap_change_eV": 0.031, "fermi_level_below_the_valence_edge_eV": 0.427, "optical_mass_in_electron_masses": 0.373, "unscreened_plasma_energy_eV": 2.36}, "undoped_with_rigid_bands": {"fermi_level_below_the_valence_edge_eV": 0.43, "optical_mass_in_electron_masses": 0.37, "optical_mass_by_axis": {"across c": 0.37, "along c": 0.372}, "unscreened_plasma_energy_eV": 2.37, "states_at_the_fermi_level_per_eV_cm3": 5.9e+21}, "rigid_bands'_change_with_spin_orbit_coupling": {"fermi_level's_depth_eV": 0.037, "optical_mass_percent": 2}}, "band_at_the_fermi_surface": {"slope_over_the_undoped_band's": 0.96, "at_each_pair_of_k_points": [0.96, 0.94, 0.94, 0.98], "with_only_the_seven_nearest_put_down_to_the_array": 0.92, "with_the_array's_own_slowing": 0.88, "weight_kept_percent": 83, "on_the_dopant_percent": 5.1, "mostly_in_its_shell": "p", "on_the_replaced_atom_when_undoped_percent": 1.4}, "scattering_potential_for_holes_eV_ang3": 100.0}, "TASK, a meta-GGA made for band gaps": {"k_mesh": "6×6×6, shifted off Γ", "spin": "It was run without spin.", "outcome": "Each dopant gives 2 free holes to the host's valence band, or 1.5×10²¹ cm⁻³.", "undoped_gap_eV": 0.757, "gap_change_eV": -0.096, "conduction_edge": {"shift_eV": 0.107, "weight_kept_percent": 98, "on_the_dopant_percent": 0.7}, "valence_edge": {"shift_eV": 0.203, "weight_kept_percent": 95, "on_the_dopant_percent": 2.9}, "next_valleys": [{"band": "conduction", "at": "0.33 of the way from Γ to Z", "from_the_edge_when_undoped_eV": 0.254, "change_eV": 0.003}], "free_holes": {"with_the_dopant": {"fermi_level_below_the_valence_edge_eV": 0.438, "fermi_level_below_the_conduction_edge_eV": 1.099, "optical_mass_in_electron_masses": 0.358, "unscreened_plasma_energy_eV": 2.41}, "undoped_in_a_uniform_background": {"gap_change_eV": 0.034, "fermi_level_below_the_valence_edge_eV": 0.477, "optical_mass_in_electron_masses": 0.343, "unscreened_plasma_energy_eV": 2.46}, "undoped_with_rigid_bands": {"fermi_level_below_the_valence_edge_eV": 0.479, "optical_mass_in_electron_masses": 0.341, "optical_mass_by_axis": {"across c": 0.34, "along c": 0.342}, "unscreened_plasma_energy_eV": 2.47, "states_at_the_fermi_level_per_eV_cm3": 5.3e+21}}, "band_at_the_fermi_surface": {"slope_over_the_undoped_band's": 0.95, "at_each_pair_of_k_points": [0.96, 0.94, 0.94, 0.97], "with_only_the_seven_nearest_put_down_to_the_array": 0.91, "with_the_array's_own_slowing": 0.88, "weight_kept_percent": 82, "on_the_dopant_percent": 4.9, "mostly_in_its_shell": "p", "on_the_replaced_atom_when_undoped_percent": 1.4}, "scattering_potential_for_holes_eV_ang3": 110.0}, "LAK, a meta-GGA made for gaps and bonding": {"k_mesh": "6×6×6, shifted off Γ", "spin": "It was run without spin.", "outcome": "Each dopant gives 2 free holes to the host's valence band, or 1.5×10²¹ cm⁻³.", "undoped_gap_eV": 0.929, "gap_change_eV": -0.099, "conduction_edge": {"shift_eV": 0.099, "weight_kept_percent": 98, "on_the_dopant_percent": 0.6}, "valence_edge": {"shift_eV": 0.198, "weight_kept_percent": 94, "on_the_dopant_percent": 3.6}, "next_valleys": [{"band": "conduction", "at": "0.33 of the way from Γ to Z", "from_the_edge_when_undoped_eV": 0.156, "change_eV": 0.004}], "free_holes": {"with_the_dopant": {"fermi_level_below_the_valence_edge_eV": 0.377, "fermi_level_below_the_conduction_edge_eV": 1.207, "optical_mass_in_electron_masses": 0.411, "unscreened_plasma_energy_eV": 2.25}, "undoped_in_a_uniform_background": {"gap_change_eV": 0.03, "fermi_level_below_the_valence_edge_eV": 0.419, "optical_mass_in_electron_masses": 0.388, "unscreened_plasma_energy_eV": 2.31}, "undoped_with_rigid_bands": {"fermi_level_below_the_valence_edge_eV": 0.422, "optical_mass_in_electron_masses": 0.386, "optical_mass_by_axis": {"across c": 0.385, "along c": 0.388}, "unscreened_plasma_energy_eV": 2.32, "states_at_the_fermi_level_per_eV_cm3": 6e+21}}, "band_at_the_fermi_surface": {"slope_over_the_undoped_band's": 0.94, "at_each_pair_of_k_points": [0.93, 0.92, 0.93, 0.97], "with_only_the_seven_nearest_put_down_to_the_array": 0.89, "with_the_array's_own_slowing": 0.85, "weight_kept_percent": 79, "on_the_dopant_percent": 6.0, "mostly_in_its_shell": "p", "on_the_replaced_atom_when_undoped_percent": 1.4}, "scattering_potential_for_holes_eV_ang3": 110.0}, "agreement": "The methods agree on the number of free carriers. At the undoped lattice the gap narrows in HSE06, r²SCAN, TASK and LAK. Against the rigid bands', the optical mass changes by no more than 8% in HSE06, r²SCAN, TASK and LAK."}, "run_times": ["PBEsol relaxation of a doped cell in VASP, 12 runs (64 atoms): 211 to 702 s each on 8 vCPUs (AMD EPYC, Intel Xeon).", "r²SCAN relaxation of a doped cell in VASP, 2 runs (64 atoms): 541 to 695 s each on 32 vCPUs (AMD EPYC, Intel Xeon).", "r²SCAN relaxation of a doped cell in VASP (64 atoms): 652 s on 16 vCPUs (Intel Xeon).", "r²SCAN bands of the doped cell in VASP (64 atoms): 1,115 s on 32 vCPUs (AMD EPYC).", "r²SCAN stress of the doped cell in VASP (64 atoms): 921 s on 32 vCPUs (AMD EPYC).", "r²SCAN stress of the undoped cell in VASP (64 atoms): 1,461 s on 32 vCPUs (AMD EPYC).", "r²SCAN bands of the undoped cell in VASP (64 atoms): 667 s on 32 vCPUs (AMD EPYC).", "r²SCAN bands of the undoped cell with carriers in a uniform background in VASP (64 atoms): 418 s on 32 vCPUs (AMD EPYC).", "TASK bands of the doped cell in VASP (64 atoms): 785 s on 32 vCPUs (Intel Xeon).", "TASK bands of the undoped cell in VASP (64 atoms): 649 s on 32 vCPUs (AMD EPYC).", "TASK bands of the undoped cell with carriers in a uniform background in VASP (64 atoms): 862 s on 32 vCPUs (AMD EPYC).", "LAK bands of the doped cell in VASP (64 atoms): 700 s on 32 vCPUs (Intel Xeon).", "LAK bands of the undoped cell in VASP (64 atoms): 452 s on 32 vCPUs (AMD EPYC).", "LAK bands of the undoped cell with carriers in a uniform background in VASP (64 atoms): 493 s on 32 vCPUs (AMD EPYC).", "HSE06 bands of the doped cell in VASP (64 atoms): 1,845 s on 32 vCPUs (Intel Xeon).", "HSE06 bands of the undoped cell in VASP (64 atoms): 1,957 s on 32 vCPUs (AMD EPYC).", "HSE06 bands of the undoped cell with carriers in a uniform background in VASP (64 atoms): 1,984 s on 32 vCPUs (AMD EPYC)."]}